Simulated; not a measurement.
{"formula": "Fr2SbCl5", "space_group": "I4mm", "property": "electric field gradients and quadrupole couplings", "method": {"name": "r²SCAN+rVV10", "program": "dft", "known_error": "In our tests on 74 crystals, 83 quadrupole couplings of various elements lay typically 10% from the measured ones, and within 25% four times in five, though small ones can be far off."}, "notes": ["The gradients are for atoms at rest. Vzz is the tensor's principal value of largest size. A coupling is the size of eQVzz/h, for the isotope's tabulated quadrupole moment Q (Stone, IAEA, INDC(NDS)-0833, 2021). A site's number counts its element's sites in the structure's order.", "Spin–orbit coupling is left out, which can move the gradients at and beside Sb. In our tests it moved some heavy elements' by next to nothing, and Bi's in Bi₂Se₃ by over half.", "We haven't compared a gradient at Fr with measurement, so the known error doesn't cover it.", "The remaining notes are on the crystal's structure and ground state.", "Nearly all the compounds of Fr from which the hull is built are copies of like elements' compounds, so a missing competing phase is likelier than usual.", "The gap of a halide in r²SCAN+rVV10 is typically 25 to 35% too narrow, by our tests."], "values": {"sites": {"Fr": {"Vzz_1e21_V_per_m2": 9.99, "asymmetry": 0.06}, "Sb": {"Vzz_1e21_V_per_m2": -17.2, "asymmetry": 0.0, "isotope": "121Sb", "quadrupole_coupling_size_MHz": 225, "highest_NQR_line_MHz": 67.6}, "Cl1": {"Vzz_1e21_V_per_m2": 22.0, "asymmetry": 0.0, "Vzz_axis": "along c (towards a neighbouring Sb)", "isotope": "35Cl", "quadrupole_coupling_size_MHz": 43.5, "highest_NQR_line_MHz": 21.7}, "Cl2": {"Vzz_1e21_V_per_m2": 10.6, "asymmetry": 0.01, "Vzz_axis": "at right angles to c (towards a neighbouring Sb)", "isotope": "35Cl", "quadrupole_coupling_size_MHz": 20.9, "highest_NQR_line_MHz": 10.5}}}, "structure": {"cell": {"a": 7.753, "c": 9.483}, "sites": [["Fr", "4b", 0, 0.5, 0], ["Sb", "2a", 0, 0, 0.2369], ["Cl", "2a", 0, 0, 0.4884], ["Cl", "8c", 0.2391, 0.2391, 0.2517]], "relaxed_in": "r²SCAN+rVV10", "starting_structure": "a guess, made by putting other elements into another crystal's structure, with its cell estimated from like compounds, by learned potentials and a fit to DFT's volumes"}, "ground_state": {"method": "r²SCAN+rVV10", "program": "dft", "energy_above_hull_meV_per_atom": 21, "magnetic_order": "none"}, "notes_on_the_results": {"notes": ["By Löwdin's projections, Cl1's p orbital along the axis of Vzz holds 1.52 electrons, and the two across it 1.94 each on average; Cl2's p orbital along the axis of Vzz holds 1.71 electrons, and the two across it 1.94 each on average. These counts move charge from anions to cations, so they compare only between sites with like neighbours, and to about 0.03 electron. In our tests such counts followed large changes of a gradient, but not always those of about 10%."]}, "run_times": {"this_property": ["r²SCAN+rVV10 single point with electric field gradients (8 atoms, 5×5×5 k-mesh): 33 s on 4 vCPUs (Intel Xeon).", "r²SCAN+rVV10 single point (8 atoms, 5×5×5 k-mesh): 42 s on 4 vCPUs (Intel Xeon).", "Together these used 5.0 vCPU-minutes."]}}